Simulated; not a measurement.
{"formula": "HfAl7", "space_group": "Fm-3m", "property": "relaxed structure and formation energy", "method": {"name": "r²SCAN", "program": "dft", "known_error": "On alloys and other crystals with few anions or none in our tests, it missed measured formation enthalpies by 0.05 eV per atom and volumes by 1.5% on average. Its competing phases and elements may have used any of our builds. Put on one zero, their energies agreed within 0.13 meV per atom in nine of ten, but about one magnetic run in fifty ended in another state."}, "notes": ["A learned potential took the relaxation's first steps, and DFT finished it. No distortion of lower symmetry was looked for, except any that an order of spins or orbitals brings, so the crystal may be unstable against one.", "The values with spin–orbit coupling rest on a further run, with no atom moved. All the others leave it out.", "The hull is built from a list of measured and predicted phases of these elements, in the same method. Most of those were relaxed by a learned potential and then loosely by DFT, which in a few left the potential's cell as it was.", "In our tests the cohesive energies of 22 transition metals missed by 0.4 eV per atom on average, and a compound carries its elements' errors in proportion.", "The states at the Fermi level are averaged over about 0.1 eV.", "A label such as Al1 counts that element's sites, in the structure's order.", "The formation energy is relative to hcp Hf and fcc Al.", "Our list of phases has no other structure of this formula, so none was compared."], "structure": {"cell": {"a": 8.099}, "sites": [["Hf", "4a", 0, 0, 0], ["Al", "4b", 0.5, 0.5, 0.5], ["Al", "24d", 0, 0.25, 0.25]], "relaxed_in": "r²SCAN", "before_relaxation": {"source": "a calculated one from the Alexandria database", "space_group": "Fm-3m", "cell": {"a": 8.175}, "sites": [["Hf", "4a", 0, 0, 0], ["Al", "4b", 0.5, 0.5, 0.5], ["Al", "24d", 0, 0.25, 0.25]]}}, "values": {"formation_energy_eV_per_atom": -0.148, "energy_above_hull_meV_per_atom": 72, "cohesive_energy_eV_per_atom": 4.09, "band_gap_eV": 0.0, "states_at_fermi_level_per_eV_per_atom": 0.5, "unenhanced_sommerfeld_coefficient_mJ_per_K2_per_mol_of_atoms": 1.19, "density_g_per_cm3": 4.59, "volume_Å3_per_atom": 16.6, "magnetic_order": "none", "formation_energy_with_spin_orbit_eV_per_atom": -0.148, "band_gap_with_spin_orbit_eV": 0.0, "states_at_fermi_level_with_spin_orbit_per_eV_per_atom": 0.5, "dimensions_of_bonding": 3, "is_polar": false, "nearest_neighbours_Å": {"Al–Al": 2.86, "Hf–Al": 2.86}, "neighbours": {"Hf": "12 Al at 2.86 Å [cuboctahedron]", "Al1": "12 Al at 2.86 Å [cuboctahedron]", "Al2": "2 Hf at 2.86 Å and 10 Al at 2.86 Å [cuboctahedron]"}, "lowest_mixture_of_other_formulas": [{"formula": "HfAl3", "space_group": "I4/mmm", "share_of_atoms": 0.5, "formation_energy_eV_per_atom": -0.439, "structure_is_from": "the Materials Project"}, {"formula": "Al", "share_of_atoms": 0.5}], "energy_above_that_mixture_meV_per_atom": 72}, "notes_on_the_results": {"notes": ["The relaxed crystal is itself among the listed phases, one from Alexandria.", "No moments survive from a start with parallel spins."]}, "run_times": {"relaxation_and_ground_state": ["The learned potential PET-MAD, first guess at the structure, which DFT may not use (8 atoms): 10 s on 4 vCPUs (AMD EPYC).", "r²SCAN single point, 4 runs (8 atoms): from 5 s (6×6×6 k-mesh, light settings) to 8 s (9×9×9 k-mesh) on 4 vCPUs (AMD EPYC), summing to 26 s.", "r²SCAN relaxation (8 atoms, 7×7×7 k-mesh, 4 steps): 9 s on 4 vCPUs (AMD EPYC).", "r²SCAN single point with band energies (8 atoms, 7×7×7 k-mesh, bands at 72 k-points): 8 s on 4 vCPUs (AMD EPYC).", "r²SCAN single point with density of states (8 atoms, 5×5×5 k-mesh, 10×10×10 k-mesh for the density of states): 8 s on 4 vCPUs (AMD EPYC).", "r²SCAN+SOC single point with density of states (8 atoms, 5×5×5 k-mesh, 10×10×10 k-mesh for the density of states): 11 s on 16 vCPUs (AMD EPYC).", "Together these used 7.0 vCPU-minutes."]}}